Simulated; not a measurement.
{"property": "adsorption energy", "adsorbate": "HCl", "adsorbate_name": "hydrogen chloride", "adsorbate_formula": "HCl", "surface": "bare anatase TiO₂(001)", "series": ["Adsorption of the hydrides of Si, P, S and Cl on bare anatase TiO₂(001), changing the element", "Adsorption of the hydrogen halides on bare anatase TiO₂(001), changing the halogen", "Adsorption of HCl on bare TiO₂ and SrTiO₃, changing the form and face", "Adsorption of HCl on anatase TiO₂(001), changing how the surface is ended"], "definition": "The energy of the slab with one adsorbate, less those of the relaxed clean slab and the free adsorbate, so that a negative one means binding. It has no zero-point, thermal or spin–orbit term.", "method": "Plane-wave PAW DFT, with a dipole correction and Gaussian smearing of 0.01 eV, extrapolated to none. r²SCAN+rVV10 relaxed the slabs at a cutoff of 570 eV with a shifted 2×2 mesh. rev-vdW-DF2, RPBE-D3, HSE06-D3 and ωB97M-V are self-consistent single points on those structures, at 510 eV (570 for ωB97M-V). D3 is the dftd3 library's, with zero damping for RPBE and Becke–Johnson damping for HSE06. The free adsorbate is in a box, at Γ. The DFT code's cutoffs are the middle of a smooth edge, and its single points have its search for lower electronic states. The slab's runs have no spin, and that with the adsorbate was tested for a magnetic state.", "slab": "The slab was cut from the bulk crystal, with 4 trilayers, of which the lowest 2 are held. Its back is bare and relaxed. Its cell has 72 O and 36 Ti, and one adsorbate on one side, which is 0.78 per nm².", "search": "The learned potential PET-MAD with D3 proposed poses from 80 starts and 24 further moves, and a second search proposed other sites for a product. DFT took a few steps in 12 trials, and went on to relax 3. The search was for the whole molecule, and didn't look for its reactions, whose products may lie much lower. Starts were put in contact, so a barrier may lie between the gas and a structure here.", "known_errors": "Against 25 measured energies of small molecules on bare MgO, TiO₂ and ZnO, r²SCAN+rVV10 passed our check. It missed them by 0.12 eV on average (20% of their mean), always binding too strongly, and changes between like cases by 0.08 eV (23%). The other methods' errors in the energies were 9% in rev-vdW-DF2, 17% in RPBE-D3, 24% in HSE06-D3 and 19% in ωB97M-V. None of those adsorbates had Cl, so this case counts as unchecked. In 76 adsorptions of molecules on silicon and, less often, its oxide and nitride, mostly weak ones, the mean differences from our values corrected to CCSD(T) were 8% (0.05 eV) for r²SCAN+rVV10, 10% for rev-vdW-DF2, 12% for ωB97M-V, 15% for RPBE-D3 and 17% for HSE06-D3. In 70 random cases, two searches that were at least as thorough as this one differed by over 0.05 eV in five (by up to 1.2 eV, or about 50%), and in a sixth only one of them found a minimum with the molecule whole. So a lower structure is missed in a few per cent or more. In 25 cases, 1.3 to 2 times the area moved the energy by 0.02 eV on average (1%), and 0.19 at most. In 27 cases on nine crystalline faces, a slab half as thick again moved it by 0.01 eV on average (1%) and 0.08 at most, but on rutile TiO₂(110) the thickness moved it by up to 0.3 eV (12%).", "notes": ["This slab is the plain cut, which leaves out any reconstruction of the real clean face. An adsorbate can open its strained Ti–O–Ti bridges.", "The energies here count from a higher, metastable form."], "adsorption_energy_eV": {"r²SCAN+rVV10": -0.43, "rev-vdW-DF2": -0.36, "RPBE-D3": -0.34, "HSE06-D3": -0.55, "ωB97M-V": -0.45}, "agreement": "The 5 functionals agree on the sign. They span 0.21 eV, or 49% of r²SCAN+rVV10's value.", "lower_product_from_another_start": {"about": "So in r²SCAN+rVV10 the whole adsorbate is at best metastable. The barrier to this wasn't calculated and may be high, and other products may lie lower.", "binding": "It is split into Cl (bonded to the surface's Ti) and H (bonded to the surface's O). Within the adsorbate 1 Cl–H bond opened. Within the slab 1 Ti–O bond opened.", "energy_from_the_same_zero_eV": {"r²SCAN+rVV10": -2.29, "rev-vdW-DF2": -2.04, "RPBE-D3": -1.95, "HSE06-D3": -2.47, "ωB97M-V": -2.22}}, "in_r²SCAN+rVV10": {"geometry": {"about": "A bond here is a distance within 0.4 Å of the sum of two covalent radii, or 0.3 Å with H.", "binding": "Its Cl is bonded to 1 Ti of the surface. Within the slab 1 Ti–O bond opened.", "bonds_to_the_surface": {"adsorbate Cl to surface Ti (which had bonds to 5 O)": {"ang": [2.62], "bond_index_ICOBI": [0.31]}}, "height_of_its_lowest_Cl_over_the_outermost_O_ang": 1.8, "its_most_changed_bonds_free_and_adsorbed_ang": {"Cl–H": [[1.278, 1.292]]}, "largest_move_in_the_slab_but_for_H_ang": {"O": 1.12}, "shortest_distance_to_its_periodic_images_ang": 10.11}, "parts_of_the_energy_eV": {"straining_the_slab": 0.31, "straining_the_adsorbate": 0.0, "joining_the_two_in_those_shapes": -0.74}, "rVV10's_term_within_the_whole_eV": -0.09, "bader_charges_e": {"net_on_the_adsorbate's_atoms": 0.05, "at_its_closest_bonds_before_and_after": {"adsorbate Cl": [-0.29, -0.25], "surface Ti (which had bonds to 5 O)": [2.29, 2.26]}}, "dipole_of_the_free_adsorbate_debye": 1.12, "shift_of_the_vacuum_level_on_adsorption_eV": -0.05, "vibrations": {"about": "Harmonic and unscaled. The slab is fixed but for atoms bonded to the adsorbate (unless 6.5 or more times as heavy as their partner), so some modes are partly the slab's. The zero-point change is with all of it fixed. The adsorbed list has only modes with over 12% of their kinetic energy on the adsorbate. Modes against the surface are rough, and those under 100 cm⁻¹ aren't listed.", "free_per_cm": [2974], "adsorbed_per_cm": [2850, 560, 393, 374, 157, 104], "change_of_zero_point_energy_on_adsorption_eV": 0.07}, "other_relaxed_structures": [{"binding": "Its Cl is bonded to 1 Ti of the surface.", "closest_bonds": ["adsorbate Cl to surface Ti (which had bonds to 5 O), 2.69 Å"], "energy_from_the_same_zero_eV": -0.42}], "structure": {"about": "In Å, from the slab's nearest atom, with z along the outward normal.", "cell_ang": [[11.325, 0.0, 0.0], [0.0, 11.325, 0.0], [0.0, 0.0, 25.0]], "adsorbate": ["Cl 0.00 2.48 1.85", "H 0.00 1.26 2.27"], "nearest_atoms_of_the_slab": ["O 0.00 0.00 0.00", "Ti 0.00 1.62 -0.62", "O 0.00 4.86 0.63", "O -1.80 2.12 -0.94", "O 1.80 2.12 -0.94", "Ti 0.00 -1.84 -0.65", "Ti 0.00 6.08 -0.47", "O 0.00 1.66 -2.54", "O -3.74 3.99 -0.08", "O 3.74 3.99 -0.08"]}}, "orbital_levels_from_the_vacuum_eV": {"about": "A thin slab's edges differ from a thick crystal's, and may be those of either face. An empty level within 1.2 eV of the vacuum is left out.", "r²SCAN+rVV10": {"clean_slab_over_the_whole_zone": {"highest_filled": -6.82, "lowest_empty": -4.43}, "free_adsorbate": {"highest_filled": -8.34}, "clean_slab_on_the_mesh": {"highest_filled": -6.86, "lowest_empty": -4.22}, "with_the_adsorbate_on_the_mesh": {"highest_filled": -6.82, "lowest_empty": -4.17, "shares_of_those_on_the_adsorbate": [0.0, 0.0]}}, "HSE06": {"clean_slab_over_the_whole_zone": {"highest_filled": -7.5, "lowest_empty": -3.97}, "free_adsorbate": {"highest_filled": -9.09}, "clean_slab_on_the_mesh": {"highest_filled": -7.55, "lowest_empty": -3.75}, "with_the_adsorbate_on_the_mesh": {"highest_filled": -7.51, "lowest_empty": -3.71, "shares_of_those_on_the_adsorbate": [0.0, 0.0]}}}, "runs_below": "They are those on the slab with its adsorbate, and any that ran out of memory. The references' had like inputs, and are left out with their warnings. The first steps were stopped after six on purpose, which the DFT code can call a failure.", "run_times": ["search for poses with the learned potential PET-MAD-S 1.6.0 and D3 (110 atoms): 788 s on 16 vCPUs (AMD EPYC).", "r²SCAN+rVV10 first steps from several poses in the DFT code, 4 runs (110 atoms): 286 to 1,232 s each on 8 vCPUs (AMD EPYC, Intel Xeon).", "r²SCAN+rVV10 relaxation, 3 runs (110 atoms): 117 to 486 s each on 8 vCPUs (AMD EPYC).", "relaxations with a learned potential, and not DFT (110 atoms): 29 s on one shared H100.", "r²SCAN+rVV10 forces at displaced structures, for vibrations, in the DFT code (110 atoms): 1,170 s on 8 vCPUs (AMD EPYC).", "r²SCAN+rVV10 single point, 3 runs (110 atoms): 345 to 522 s each on 16 vCPUs (AMD EPYC).", "rev-vdW-DF2 and RPBE single points, 2 runs (110 atoms): 117 to 160 s each on 8 vCPUs (AMD EPYC).", "HSE06 single point, 2 runs (110 atoms): 24 to 31 s each on one H200.", "ωB97M-V single point, 2 runs (110 atoms): 64 to 70 s each on one H200."]}